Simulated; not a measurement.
{"formula": "Rb2ZnSnF6", "space_group": "Fm-3m", "property": "spin–orbit splittings at the band edges", "method": {"name": "r²SCAN with spin–orbit coupling", "program": "dft", "known_error": "In our tests on 11 semiconductors with no atom heavier than tellurium, r²SCAN's split-off energies were typically 5% under the measured ones (in Carrier and Wei, arXiv:cond-mat/0403409), while its gaps are usually too narrow, and its spin splittings have had only one test against measurement (Sakano et al., arXiv:1205.3005)."}, "notes": ["The bands, and so the gap, were made self-consistent with spin–orbit coupling, with no atom moved.", "The crystal has an inversion, which with time reversal keeps every level twofold, so no band's spins are split.", "The remaining notes are on the crystal's structure and ground state.", "The gap of a halide in r²SCAN is typically 25 to 35% too narrow, by our tests."], "values": {"r²SCAN_gap_without_the_coupling_eV": 3.59, "r²SCAN_gap_with_the_coupling_eV": 3.56, "valence_top_at": "X", "conduction_bottom_at": "L", "valence_spin_splitting_meV": 0, "valence_spin_splitting_coefficient_α_eV_Å": 0, "conduction_spin_splitting_meV": 0, "conduction_spin_splitting_coefficient_α_eV_Å": 0}, "structure": {"cell": {"a": 8.771}, "sites": [["Rb", "8c", 0.25, 0.25, 0.25], ["Zn", "4a", 0, 0, 0], ["Sn", "4b", 0.5, 0.5, 0.5], ["F", "24e", 0.232, 0, 0]], "relaxed_in": "r²SCAN", "starting_structure": "a calculated one from the Alexandria database"}, "ground_state": {"method": "r²SCAN", "program": "dft", "energy_above_hull_meV_per_atom": 76, "magnetic_order": "none"}, "notes_on_the_results": {"notes": ["Without the coupling, neither edge is a threefold level that lies clear of the other bands, so no split-off energy is given."]}, "run_times": {"this_property": ["r²SCAN+SOC single point with band energies (10 atoms, 4×4×4 k-mesh, with a search for the band edges over many further k-points): 7 s on 16 vCPUs (Intel Xeon)."]}}